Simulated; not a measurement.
{"formula": "Sm3Co2Ge3", "space_group": "Cmcm", "property": "magnetic ground state among collinear orders", "method": {"name": "r²SCAN", "program": "our DFT code", "known_error": "On metals of V to Ni other than oxides and halides in our tests, it told rightly whether a magnet has a net moment or is an antiferromagnet in 82 of 96, made strong magnets' net moments 14% too large on average, and gave moments to 13 of 22 that have no magnetic order. Its competing phases and elements may have used any of our builds. Put on one zero, their energies agreed within 0.13 meV per atom in nine of ten, but about one magnetic run in fifty ended in another state."}, "notes": ["The moments are spins alone, and a site's is that within a sphere whose radius is about 0.4 of its atom's shortest bond.", "A label such as Sm1 counts that element's sites, in the structure's order.", "Sm is calculated as trivalent, with its 4f electrons held in the core, so their moment and levels are left out. Its PAW file is pslibrary's, regenerated with an added f projector that was set by agreement with VASP.", "r²SCAN puts the magnetic metals Cr, Fe and Co too low in energy beside many of their compounds, so one that has been made can seem unstable, most of all where that element is among its competing phases.", "Plain r²SCAN's moments in the antiferromagnetic metals that we tested were about right where the measured ones are large, but 1 to 2 μB too high where those are about 2 μB or less. Plain r²SCAN also gives moments, small or large, to many metals that have no magnetic order."], "caution": "Some of these results are doubtful; see the notes after them.", "structure": {"cell": {"a": 4.243, "b": 10.678, "c": 14.211}, "sites": [["Sm", "4c", 0, 0.135, 0.25], ["Sm", "8f", 0, 0.4152, 0.1095], ["Co", "8f", 0, 0.2891, 0.5857], ["Ge", "4c", 0, 0.8299, 0.25], ["Ge", "8f", 0, 0.1245, 0.041]], "relaxed_in": "r²SCAN", "starting_structure": "a calculated one from the Open Quantum Materials Database"}, "values": {"magnetic_order_without_4f_moments": "antiferromagnetic", "kind_of_order_is_decided_in_this_method": true, "net_moment_without_4f_moments_μB_per_formula_unit": 0.0, "site_moments_without_4f_moments_μB": {"Sm1": [0.07, -0.07], "Co": [1.43, -1.43]}, "list_of_orders": [{"order": "the ground state's order (spins opposed in none of the Co–Co pairs at 3.32 Å, none at 4.69 Å and all at 5.12 Å)", "energy_meV_per_magnetic_atom": -8.2}, {"order": "parallel spins", "energy_meV_per_magnetic_atom": 0}, {"order": "spins opposed in half of the Co–Co pairs at 3.32 Å, none at 4.69 Å and none at 5.12 Å", "energy_meV_per_magnetic_atom": 27}, {"order": "spins opposed in none of the Co–Co pairs at 3.32 Å, all at 4.69 Å and all at 5.12 Å", "energy_meV_per_magnetic_atom": 28}, {"order": "spins opposed in all of the Co–Co pairs at 3.32 Å, none at 4.69 Å and all at 5.12 Å", "energy_meV_per_magnetic_atom": 41}]}, "ground_state": {"method": "r²SCAN", "program": "our DFT code", "energy_above_hull_meV_per_atom": 45}, "notes_on_the_results": {"notes": ["By their coarse meshes of k-points, the list's energies can be several meV off.", "Spins are parallel out to 4.67 Å, and opposed in all of the Co–Co pairs at 5.12 Å and in all at 5.75 Å.", "This is the lowest state found from 14 collinear starts. The list's distances and energies, per Co, are from rougher runs with fewer k-points, on the structure relaxed from parallel spins. With the two compared states relaxed and with the full k-points, this state lies 9.5 meV per Co below parallel spins. The list leaves out further states, from +30 up."]}}